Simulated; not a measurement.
{"formula": "Ca2CuO2Cl2", "space_group": "I4/mmm", "property": "magnetic ground state among collinear orders", "method": {"name": "r²SCAN", "program": "dft", "known_error": "On insulators without a U in our tests, it told rightly whether a magnet has a net moment or is an antiferromagnet in 124 of 135, missed measured ordered moments by 0.4 μB on average, and gave an order to 9 of 22 that really have none. Its competing phases and elements may have used one too. Put on one zero, their energies agreed within 0.13 meV per atom in nine of ten, but about one magnetic run in fifty ended in another state."}, "notes": ["The moments are spins alone, and a site's is that within a sphere whose radius is about 0.4 of its atom's shortest bond."], "caution": "Some of these results are doubtful; see the notes after them.", "structure": {"cell": {"a": 3.843, "c": 15.279}, "sites": [["Ca", "4e", 0, 0, 0.3978], ["Cu", "2a", 0, 0, 0], ["O", "4c", 0, 0.5, 0], ["Cl", "4e", 0, 0, 0.1804]], "relaxed_in": "r²SCAN", "starting_structure": "a measured one from the Crystallography Open Database"}, "values": {"magnetic_order": "antiferromagnetic", "kind_of_order_is_decided_in_this_method": true, "net_moment_μB_per_formula_unit": 0.0, "site_moments_μB": {"Cu": [0.5, -0.5]}, "list_of_orders": [{"order": "the ground state's order (spins opposed in all of the Cu–Cu pairs at 3.84 Å)", "energy_meV_per_magnetic_atom": -84}, {"order": "parallel spins (0.1 μB on Cu)", "energy_meV_per_magnetic_atom": 0}, {"order": "no moments", "energy_meV_per_magnetic_atom": 9.0}]}, "measured": ["The measured magnetic order is antiferromagnetic, k = (1/2, 1/2, 1/2), by neutron diffraction, on a single crystal (Lebert et al., arXiv:1610.08383, 2016).", "A real order can be non-collinear, or repeat over a longer distance than any of the few arrangements that are calculated."], "ground_state": {"method": "r²SCAN", "program": "dft", "energy_above_hull_meV_per_atom": 0}, "notes_on_the_results": {"notes": ["By their coarse meshes of k-points, the list's energies can be several meV off.", "Spins are opposed in all of the Cu–Cu pairs at 3.84 Å and in none at 5.44 Å. The spins form alternating (110) layers, 2.7 Å apart. The pairs that O bridges at over 140° are Cu–O–Cu at 3.84 Å (180°), all opposed.", "This is the lowest state found from seven collinear starts. The list's distances and energies, per Cu, are from rougher runs with fewer k-points, on the structure relaxed from parallel spins. With the two compared states relaxed and with the full k-points, this state lies 84 meV per Cu below the state without moments. In the list, the states at 0 and +9.0 are metals.", "Without a U, the gap in r²SCAN of a compound with moments on an open d shell can be several times too narrow."]}}